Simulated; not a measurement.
{"formula": "RbCr5O8", "space_group": "C2/m", "property": "band gap", "method": {"name": "HSE06, without phonons or spin–orbit coupling", "program": "dft", "known_error": "In our tests on 44 magnetic insulators of 3d metals, HSE06 missed the measured gap, mostly an edge of absorption, by 0.7 eV on average, and was usually too wide."}, "notes": ["Whether the gap is direct is judged in the zone of the magnetic cell, which is twice as large as the crystal's primitive cell and folds its bands.", "Excitations within a partly filled d shell can absorb light far below this gap.", "The remaining notes are on the crystal's structure and ground state.", "r²SCAN+U can choose the wrong magnetic order, or give one to a crystal that really has none."], "values": {"band_gap_eV": 4.23, "gap_type": "indirect", "least_direct_gap_eV": 4.37, "sizes_of_the_largest_moments_within_atomic_spheres_μB": {"Cr": 2.46}}, "structure": {"cell": {"a": 14.899, "b": 2.977, "c": 7.431, "beta": 106.01}, "sites": [["Rb", "2a", 0, 0, 0], ["Cr", "2d", 0, 0.5, 0.5], ["Cr", "4i", 0.1595, 0, 0.4655], ["Cr", "4i", 0.2044, 0, 0.8324], ["O", "4i", 0.0789, 0, 0.6353], ["O", "4i", 0.2656, 0, 0.3493], ["O", "4i", 0.324, 0, 0.0258], ["O", "4i", 0.4127, 0, 0.6626]], "relaxed_in": "r²SCAN+U (U = 1 eV on Cr)", "starting_structure": "a calculated one from the Open Quantum Materials Database"}, "ground_state": {"method": "r²SCAN+U", "program": "dft", "energy_above_hull_meV_per_atom": 11, "band_gap_eV": 2.69, "magnetic_order": "antiferromagnetic"}, "run_times": {"this_property": ["HSE06 single point with band energies (28 atoms, 40 k-points, bands at 8 k-points, spin-polarised): 60 s on 16 vCPUs (AMD EPYC)."]}}